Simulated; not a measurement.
{"series": "Core levels of the products of the adsorption of SiMe3Cl on the bare (100) faces of group IV", "what_changes": "the crystal", "about": "These values are gathered from the members' own records, and the series may have further members that aren't given here. A pair of members is compared in the methods that have both. The methods disagree on it if two put it in opposite orders, each by more than any stated margin, and it's otherwise too close to tell if one is within that margin. Signs are counted likewise. A percentage is null where the mean size is within the margin. Agreement between methods doesn't show that they're right.", "quantities": [{"quantity": "Si 2p3/2 binding energy from the clean face's vacuum level, in eV", "methods_and_checks": ["Plane-wave PAW DFT in VASP 6.6.1, as the difference of total energies with and without a core hole, corrected on a surface for the hole's periodic images. Each functional takes the same structure, which r²SCAN+rVV10 in our DFT code relaxed, mostly from a learned potential's proposal. Each element's binding energies are tied to one measured line, so the functionals' agreement on their size shows little, and it's their changes between members that test them. The runs have a frozen core, and on our test molecules r²SCAN's 2p shifts of Al, Si, P and S were on average 6 to 7% larger than all-electron PySCF's, by up to 0.6 eV, and some metals' were off by as large a share or more. A small shift whose initial- and final-state parts nearly cancel can be off by a larger one. A member with unlike atoms of an element gives the sort that its note names. Unless the quantity names an element, that atom can be of another element from one member to the next, as the one that binds comes first. Outside metals each face has its own zero, its vacuum level, so a change of binding energy between faces includes that of their potentials, and spectra wouldn't show it as it stands. Members can differ in their site and coverage, and their own records have the known errors."], "members": [{"member": "bare diamond(100), with symmetric dimers (2×1)", "note": "2p3/2 of Si in C2H6ClSi, bonded to 2 C and Cl, and to C of the surface; its sort is unchecked against measurements", "r²SCAN": 106.68, "HSE06": 106.71, "PBEsol": 106.64}, {"member": "bare Si₀.₅Ge₀.₅(100), with buckled dimers (p(2×2))", "note": "2p3/2 of Si in C3H9Si, bonded to 3 C, and to Ge of the surface; its sort is unchecked against measurements", "r²SCAN": 104.78, "HSE06": 104.77, "PBEsol": 104.76}], "agreement": {"margin": 0.1, "all methods": {"on_each_member's_sign": {"agree": 2, "disagree": 0}, "on_each_pair's_order": {"agree": 1, "disagree": 0}}, "HSE06 against r²SCAN": {"on_each_member's_sign": {"agree": 2, "disagree": 0}, "on_each_pair's_order": {"agree": 1, "disagree": 0}, "mean_difference": 0.01, "mean_absolute_difference_as_percent_of_the_mean_size": 0.0, "mean_absolute_difference_in_changes_between_members_as_percent_of_their_mean_size": 2.1}, "PBEsol against r²SCAN": {"on_each_member's_sign": {"agree": 2, "disagree": 0}, "on_each_pair's_order": {"agree": 1, "disagree": 0}, "mean_difference": -0.03, "mean_absolute_difference_as_percent_of_the_mean_size": 0.0, "mean_absolute_difference_in_changes_between_members_as_percent_of_their_mean_size": 1.1}}}, {"quantity": "shift from free SiMe3Cl's Si bonded to 3 C and Cl, in eV", "methods_and_checks": ["Plane-wave PAW DFT in VASP 6.6.1, as the difference of total energies with and without a core hole, corrected on a surface for the hole's periodic images. Each functional takes the same structure, which r²SCAN+rVV10 in our DFT code relaxed, mostly from a learned potential's proposal. Each element's binding energies are tied to one measured line, so the functionals' agreement on their size shows little, and it's their changes between members that test them. The runs have a frozen core, and on our test molecules r²SCAN's 2p shifts of Al, Si, P and S were on average 6 to 7% larger than all-electron PySCF's, by up to 0.6 eV, and some metals' were off by as large a share or more. A small shift whose initial- and final-state parts nearly cancel can be off by a larger one. A member with unlike atoms of an element gives the sort that its note names. Unless the quantity names an element, that atom can be of another element from one member to the next, as the one that binds comes first. Outside metals each face has its own zero, its vacuum level, so a change of binding energy between faces includes that of their potentials, and spectra wouldn't show it as it stands. Members can differ in their site and coverage, and their own records have the known errors."], "members": [{"member": "bare diamond(100), with symmetric dimers (2×1)", "note": "2p3/2 of Si in C2H6ClSi, bonded to 2 C and Cl, and to C of the surface; counted from free SiMe3Cl's Si bonded to 3 C and Cl; its sort is unchecked against measurements", "r²SCAN": -0.24, "HSE06": -0.24, "PBEsol": -0.26}, {"member": "bare Si₀.₅Ge₀.₅(100), with buckled dimers (p(2×2))", "note": "2p3/2 of Si in C3H9Si, bonded to 3 C, and to Ge of the surface; counted from free SiMe3Cl's Si bonded to 3 C and Cl; its sort is unchecked against measurements", "r²SCAN": -2.14, "HSE06": -2.18, "PBEsol": -2.13}], "agreement": {"margin": 0.1, "all methods": {"on_each_member's_sign": {"agree": 2, "disagree": 0}, "on_each_pair's_order": {"agree": 1, "disagree": 0}}, "HSE06 against r²SCAN": {"on_each_member's_sign": {"agree": 2, "disagree": 0}, "on_each_pair's_order": {"agree": 1, "disagree": 0}, "mean_difference": -0.02, "mean_absolute_difference_as_percent_of_the_mean_size": 1.7, "mean_absolute_difference_in_changes_between_members_as_percent_of_their_mean_size": 2.1}, "PBEsol against r²SCAN": {"on_each_member's_sign": {"agree": 2, "disagree": 0}, "on_each_pair's_order": {"agree": 1, "disagree": 0}, "mean_difference": -0.005, "mean_absolute_difference_as_percent_of_the_mean_size": 1.3, "mean_absolute_difference_in_changes_between_members_as_percent_of_their_mean_size": 1.6}}}, {"quantity": "C 1s binding energy from the clean face's vacuum level, in eV", "methods_and_checks": ["Plane-wave PAW DFT in VASP 6.6.1, as the difference of total energies with and without a core hole, corrected on a surface for the hole's periodic images. Each functional takes the same structure, which r²SCAN+rVV10 in our DFT code relaxed, mostly from a learned potential's proposal. Each element's binding energies are tied to one measured line, so the functionals' agreement on their size shows little, and it's their changes between members that test them. The runs have a frozen core, and on our test molecules r²SCAN's 2p shifts of Al, Si, P and S were on average 6 to 7% larger than all-electron PySCF's, by up to 0.6 eV, and some metals' were off by as large a share or more. A small shift whose initial- and final-state parts nearly cancel can be off by a larger one. A member with unlike atoms of an element gives the sort that its note names. Unless the quantity names an element, that atom can be of another element from one member to the next, as the one that binds comes first. Outside metals each face has its own zero, its vacuum level, so a change of binding energy between faces includes that of their potentials, and spectra wouldn't show it as it stands. Members can differ in their site and coverage, and their own records have the known errors."], "members": [{"member": "bare diamond(100), with symmetric dimers (2×1)", "note": "1s of C in CH3, bonded to 3 H, and to C of the surface; its sort is unchecked against measurements", "r²SCAN": 289.83, "HSE06": 289.83, "PBEsol": 289.82}, {"member": "bare Si₀.₅Ge₀.₅(100), with buckled dimers (p(2×2))", "note": "1s of C in C3H9Si, bonded to 3 H and Si; its sort is unchecked against measurements", "r²SCAN": 288.96, "HSE06": 288.95, "PBEsol": 288.94}], "agreement": {"margin": 0.1, "all methods": {"on_each_member's_sign": {"agree": 2, "disagree": 0}, "on_each_pair's_order": {"agree": 1, "disagree": 0}}, "HSE06 against r²SCAN": {"on_each_member's_sign": {"agree": 2, "disagree": 0}, "on_each_pair's_order": {"agree": 1, "disagree": 0}, "mean_difference": -0.005, "mean_absolute_difference_as_percent_of_the_mean_size": 0.0, "mean_absolute_difference_in_changes_between_members_as_percent_of_their_mean_size": 1.1}, "PBEsol against r²SCAN": {"on_each_member's_sign": {"agree": 2, "disagree": 0}, "on_each_pair's_order": {"agree": 1, "disagree": 0}, "mean_difference": -0.015, "mean_absolute_difference_as_percent_of_the_mean_size": 0.0, "mean_absolute_difference_in_changes_between_members_as_percent_of_their_mean_size": 1.1}}}, {"quantity": "shift from free SiMe3Cl's C bonded to 3 H and Si, in eV", "methods_and_checks": ["Plane-wave PAW DFT in VASP 6.6.1, as the difference of total energies with and without a core hole, corrected on a surface for the hole's periodic images. Each functional takes the same structure, which r²SCAN+rVV10 in our DFT code relaxed, mostly from a learned potential's proposal. Each element's binding energies are tied to one measured line, so the functionals' agreement on their size shows little, and it's their changes between members that test them. The runs have a frozen core, and on our test molecules r²SCAN's 2p shifts of Al, Si, P and S were on average 6 to 7% larger than all-electron PySCF's, by up to 0.6 eV, and some metals' were off by as large a share or more. A small shift whose initial- and final-state parts nearly cancel can be off by a larger one. A member with unlike atoms of an element gives the sort that its note names. Unless the quantity names an element, that atom can be of another element from one member to the next, as the one that binds comes first. Outside metals each face has its own zero, its vacuum level, so a change of binding energy between faces includes that of their potentials, and spectra wouldn't show it as it stands. Members can differ in their site and coverage, and their own records have the known errors."], "members": [{"member": "bare diamond(100), with symmetric dimers (2×1)", "note": "1s of C in CH3, bonded to 3 H, and to C of the surface; counted from free SiMe3Cl's C bonded to 3 H and Si; its sort is unchecked against measurements", "r²SCAN": -0.32, "HSE06": -0.34, "PBEsol": -0.38}, {"member": "bare Si₀.₅Ge₀.₅(100), with buckled dimers (p(2×2))", "note": "1s of C in C3H9Si, bonded to 3 H and Si; counted from free SiMe3Cl's C bonded to 3 H and Si; its sort is unchecked against measurements", "r²SCAN": -1.18, "HSE06": -1.22, "PBEsol": -1.25}], "agreement": {"margin": 0.1, "all methods": {"on_each_member's_sign": {"agree": 2, "disagree": 0}, "on_each_pair's_order": {"agree": 1, "disagree": 0}}, "HSE06 against r²SCAN": {"on_each_member's_sign": {"agree": 2, "disagree": 0}, "on_each_pair's_order": {"agree": 1, "disagree": 0}, "mean_difference": -0.03, "mean_absolute_difference_as_percent_of_the_mean_size": 4.0, "mean_absolute_difference_in_changes_between_members_as_percent_of_their_mean_size": 2.3}, "PBEsol against r²SCAN": {"on_each_member's_sign": {"agree": 2, "disagree": 0}, "on_each_pair's_order": {"agree": 1, "disagree": 0}, "mean_difference": -0.065, "mean_absolute_difference_as_percent_of_the_mean_size": 8.7, "mean_absolute_difference_in_changes_between_members_as_percent_of_their_mean_size": 1.2}}}, {"quantity": "Cl 2p3/2 binding energy from the clean face's vacuum level, in eV", "methods_and_checks": ["Plane-wave PAW DFT in VASP 6.6.1, as the difference of total energies with and without a core hole, corrected on a surface for the hole's periodic images. Each functional takes the same structure, which r²SCAN+rVV10 in our DFT code relaxed, mostly from a learned potential's proposal. Each element's binding energies are tied to one measured line, so the functionals' agreement on their size shows little, and it's their changes between members that test them. The runs have a frozen core, and on our test molecules r²SCAN's 2p shifts of Al, Si, P and S were on average 6 to 7% larger than all-electron PySCF's, by up to 0.6 eV, and some metals' were off by as large a share or more. A small shift whose initial- and final-state parts nearly cancel can be off by a larger one. A member with unlike atoms of an element gives the sort that its note names. Unless the quantity names an element, that atom can be of another element from one member to the next, as the one that binds comes first. Outside metals each face has its own zero, its vacuum level, so a change of binding energy between faces includes that of their potentials, and spectra wouldn't show it as it stands. Members can differ in their site and coverage, and their own records have the known errors."], "members": [{"member": "bare diamond(100), with symmetric dimers (2×1)", "note": "2p3/2 of Cl in C2H6ClSi, bonded to Si; its sort is unchecked against measurements", "r²SCAN": 204.79, "HSE06": 204.74, "PBEsol": 204.79}, {"member": "bare Si₀.₅Ge₀.₅(100), with buckled dimers (p(2×2))", "note": "2p3/2 of Cl, bonded to Si of the surface; its sort is unchecked against measurements", "r²SCAN": 203.91, "HSE06": 203.83, "PBEsol": 203.84}], "agreement": {"margin": 0.1, "all methods": {"on_each_member's_sign": {"agree": 2, "disagree": 0}, "on_each_pair's_order": {"agree": 1, "disagree": 0}}, "HSE06 against r²SCAN": {"on_each_member's_sign": {"agree": 2, "disagree": 0}, "on_each_pair's_order": {"agree": 1, "disagree": 0}, "mean_difference": -0.065, "mean_absolute_difference_as_percent_of_the_mean_size": 0.0, "mean_absolute_difference_in_changes_between_members_as_percent_of_their_mean_size": 3.4}, "PBEsol against r²SCAN": {"on_each_member's_sign": {"agree": 2, "disagree": 0}, "on_each_pair's_order": {"agree": 1, "disagree": 0}, "mean_difference": -0.035, "mean_absolute_difference_as_percent_of_the_mean_size": 0.0, "mean_absolute_difference_in_changes_between_members_as_percent_of_their_mean_size": 8.0}}}, {"quantity": "shift from free SiMe3Cl's Cl bonded to Si, in eV", "methods_and_checks": ["Plane-wave PAW DFT in VASP 6.6.1, as the difference of total energies with and without a core hole, corrected on a surface for the hole's periodic images. Each functional takes the same structure, which r²SCAN+rVV10 in our DFT code relaxed, mostly from a learned potential's proposal. Each element's binding energies are tied to one measured line, so the functionals' agreement on their size shows little, and it's their changes between members that test them. The runs have a frozen core, and on our test molecules r²SCAN's 2p shifts of Al, Si, P and S were on average 6 to 7% larger than all-electron PySCF's, by up to 0.6 eV, and some metals' were off by as large a share or more. A small shift whose initial- and final-state parts nearly cancel can be off by a larger one. A member with unlike atoms of an element gives the sort that its note names. Unless the quantity names an element, that atom can be of another element from one member to the next, as the one that binds comes first. Outside metals each face has its own zero, its vacuum level, so a change of binding energy between faces includes that of their potentials, and spectra wouldn't show it as it stands. Members can differ in their site and coverage, and their own records have the known errors."], "members": [{"member": "bare diamond(100), with symmetric dimers (2×1)", "note": "2p3/2 of Cl in C2H6ClSi, bonded to Si; counted from free SiMe3Cl's Cl bonded to Si; its sort is unchecked against measurements", "r²SCAN": -0.53, "HSE06": -0.56, "PBEsol": -0.53}, {"member": "bare Si₀.₅Ge₀.₅(100), with buckled dimers (p(2×2))", "note": "2p3/2 of Cl, bonded to Si of the surface; counted from free SiMe3Cl's Cl bonded to Si; its sort is unchecked against measurements", "r²SCAN": -1.41, "HSE06": -1.47, "PBEsol": -1.48}], "agreement": {"margin": 0.1, "all methods": {"on_each_member's_sign": {"agree": 2, "disagree": 0}, "on_each_pair's_order": {"agree": 1, "disagree": 0}}, "HSE06 against r²SCAN": {"on_each_member's_sign": {"agree": 2, "disagree": 0}, "on_each_pair's_order": {"agree": 1, "disagree": 0}, "mean_difference": -0.045, "mean_absolute_difference_as_percent_of_the_mean_size": 4.6, "mean_absolute_difference_in_changes_between_members_as_percent_of_their_mean_size": 3.4}, "PBEsol against r²SCAN": {"on_each_member's_sign": {"agree": 2, "disagree": 0}, "on_each_pair's_order": {"agree": 1, "disagree": 0}, "mean_difference": -0.035, "mean_absolute_difference_as_percent_of_the_mean_size": 3.6, "mean_absolute_difference_in_changes_between_members_as_percent_of_their_mean_size": 8.0}}}, {"quantity": "shift from the substrate's own line, of a surface atom that the species has changed, in eV", "methods_and_checks": ["Plane-wave PAW DFT in VASP 6.6.1, as the difference of total energies with and without a core hole, corrected on a surface for the hole's periodic images. Each functional takes the same structure, which r²SCAN+rVV10 in our DFT code relaxed, mostly from a learned potential's proposal. Each element's binding energies are tied to one measured line, so the functionals' agreement on their size shows little, and it's their changes between members that test them. The runs have a frozen core, and on our test molecules r²SCAN's 2p shifts of Al, Si, P and S were on average 6 to 7% larger than all-electron PySCF's, by up to 0.6 eV, and some metals' were off by as large a share or more. A small shift whose initial- and final-state parts nearly cancel can be off by a larger one. A member with unlike atoms of an element gives the sort that its note names. Unless the quantity names an element, that atom can be of another element from one member to the next, as the one that binds comes first. Outside metals each face has its own zero, its vacuum level, so a change of binding energy between faces includes that of their potentials, and spectra wouldn't show it as it stands. Members can differ in their site and coverage, and their own records have the known errors."], "members": [{"member": "bare diamond(100), with symmetric dimers (2×1)", "note": "1s of surface C bonded to 3 C, and to C of the species; its sort is unchecked against measurements", "r²SCAN": -0.29, "HSE06": -0.25, "PBEsol": -0.29}, {"member": "bare Si₀.₅Ge₀.₅(100), with buckled dimers (p(2×2))", "note": "2p3/2 of surface Si bonded to Si and 2 Ge, and to Cl of the species; its sort is unchecked against measurements", "r²SCAN": 0.78, "HSE06": 0.8, "PBEsol": 0.71}], "agreement": {"margin": 0.1, "all methods": {"on_each_member's_sign": {"agree": 2, "disagree": 0}, "on_each_pair's_order": {"agree": 1, "disagree": 0}}, "HSE06 against r²SCAN": {"on_each_member's_sign": {"agree": 2, "disagree": 0}, "on_each_pair's_order": {"agree": 1, "disagree": 0}, "mean_difference": 0.03, "mean_absolute_difference_as_percent_of_the_mean_size": 5.6, "mean_absolute_difference_in_changes_between_members_as_percent_of_their_mean_size": 1.9}, "PBEsol against r²SCAN": {"on_each_member's_sign": {"agree": 2, "disagree": 0}, "on_each_pair's_order": {"agree": 1, "disagree": 0}, "mean_difference": -0.035, "mean_absolute_difference_as_percent_of_the_mean_size": 6.5, "mean_absolute_difference_in_changes_between_members_as_percent_of_their_mean_size": 6.5}}}]}